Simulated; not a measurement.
{"formula": "RbTl2VBr8", "space_group": "P2/m", "property": "band gap", "method": {"name": "HSE06, without phonons or spin–orbit coupling, but for the values that name the coupling", "program": "dft", "known_error": "In our tests on 44 magnetic insulators of 3d metals, HSE06 missed the measured gap, mostly an edge of absorption, by 0.7 eV on average, and was usually too wide."}, "notes": ["Whether the gap is direct is judged in the zone of the magnetic cell, which is twice as large as the crystal's primitive cell and folds its bands.", "HSE06 can hold up moments and open a false gap in a compound that is really a metal, as many with one d electron or a mixed valence are.", "That is with the moments along c, and is only an estimate, since a magnet's band edges may be other states in the two methods.", "The remaining notes are on the crystal's structure and ground state.", "r²SCAN+rVV10 can choose the wrong magnetic order, or give one to a crystal that really has none."], "caution": "The crystal's structure or ground state is in some doubt; see the notes after the results.", "structure": {"cell": {"a": 6.319, "b": 9.258, "c": 7.14, "beta": 112.88}, "sites": [["Rb", "1a", 0, 0, 0], ["Tl", "2k", 0, 0.2504, 0.5], ["V", "1b", 0, 0.5, 0], ["Br", "2m", 0.3045, 0, 0.6919], ["Br", "2n", 0.2377, 0.5, 0.7884], ["Br", "4o", 0.2561, 0.3107, 0.2252]], "relaxed_in": "r²SCAN+rVV10", "starting_structure": "a calculated one from the Alexandria database"}, "values": {"band_gap_eV": 0.25, "gap_type": "direct", "least_direct_gap_eV": 0.25, "band_gap_with_spin_orbit_eV": 0.24}, "ground_state": {"method": "r²SCAN+rVV10", "program": "dft", "energy_above_hull_meV_per_atom": 79, "band_gap_eV": 0.08, "band_gap_with_spin_orbit_eV": 0.06, "magnetic_order": "antiferromagnetic", "kind_of_order_is_decided_in_this_method": false}, "notes_on_the_results": {"notes": ["The gap with spin–orbit coupling is HSE06's, less the 0.01 eV that the coupling takes from the gap in r²SCAN+rVV10 on this structure.", "The coupling changes the ground state's gap by at most a third, and on average narrows its direct gaps by under a third of the least one, so the bands are taken not to be inverted by it.", "The remaining notes are on the crystal's structure and ground state.", "The crystal's strongest bonds, judged by their lengths, formed layers before its relaxation, and now form a three-dimensional network."]}, "run_times": {"this_property": ["HSE06 single point with band energies, 4 runs (24 atoms, 10 k-points, spin-polarised): from 75 s to 1.7 min (both of those: bands at 5 k-points) on 32 vCPUs (Intel Xeon), summing to 5.7 min.", "PBEsol+U single point, 6 runs (24 atoms, 6 k-points, spin-polarised): 23 to 36 s each on 4 vCPUs (Intel Xeon), summing to 3.1 min.", "PBEsol+U search for the lowest filling of the orbitals (24 atoms, 6 k-points, spin-polarised, light settings): 5.3 min on 4 vCPUs (Intel Xeon).", "Together these used 3.6 vCPU-hours."]}}